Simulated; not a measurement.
{"formula": "Ag4HgGe2S7", "space_group": "Cc", "property": "a calculation that gave no result", "of": {"calculation": "a switching path"}, "method": {"name": "a switching path, for the crystal as relaxed in r²SCAN", "program": "The DFT code for the ground state"}, "notes": ["The remaining notes are on the crystal's structure and ground state.", "r²SCAN puts Cu's and Ag's filled d levels too high, so such a compound's gap is typically 0.6 to 1.1 eV too narrow, and can close."], "structure": {"cell": {"a": 17.621, "b": 6.818, "c": 10.585, "beta": 92.79}, "sites": [["Ag", "4a", 0, 0.1067, 0], ["Ag", "4a", 0.0644, 0.2815, 0.3645], ["Ag", "4a", 0.2144, 0.3136, 0.0716], ["Ag", "4a", 0.2775, 0.1711, 0.4555], ["Hg", "4a", 0.4293, 0.1648, 0.186], ["Ge", "4a", 0.1385, 0.179, 0.7119], ["Ge", "4a", 0.3487, 0.3291, 0.7844], ["S", "4a", 0.0495, 0.3299, 0.8215], ["S", "4a", 0.1074, 0.1254, 0.1683], ["S", "4a", 0.1638, 0.3384, 0.5404], ["S", "4a", 0.2439, 0.1703, 0.8556], ["S", "4a", 0.3147, 0.3594, 0.2522], ["S", "4a", 0.3902, 0.1855, 0.6122], ["S", "4a", 0.4342, 0.2882, 0.9418]], "relaxed_in": "r²SCAN", "starting_structure": "a calculated one from the Materials Project"}, "ground_state": {"method": "r²SCAN", "program": "dft", "energy_above_hull_meV_per_atom": 3, "magnetic_order": "none"}, "notes_on_the_results": {"notes": ["The polarisation would be the change from a reference, a non-polar structure halfway to the reversed crystal, and each one that DFT was given couldn't be relaxed, or changed too far as it relaxed. The search found only far references, which take a large shear, or a shift of over 1.2 Å for some atom or 0.56 Å as a root mean square. A real crystal may well not switch by so long a route. Of six far references that were found, DFT was given only the two that a learned potential, PET-OMat, chose after relaxing each itself. No value here is the potential's."]}, "run_times": {"this_calculation": ["The learned potential PET-OMat, screening of polarisation-switching paths (28 atoms, 6 paths): 44 s on 4 vCPUs (Intel Xeon).", "r²SCAN relaxation, 4 runs (28 atoms): from 47 s (30 k-points, 16 steps) to 2.8 min (36 k-points, 27 steps) on 16 vCPUs (AMD EPYC), summing to 5.6 min.", "r²SCAN single point, 2 runs (28 atoms): 27 s (160 k-points) and 27 s (72 k-points) on 16 vCPUs (AMD EPYC).", "Together these used 1.8 vCPU-hours."]}}